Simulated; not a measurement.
{"formula": "YCrAl11", "space_group": "C2/m", "property": "Bader charges", "method": {"name": "r²SCAN, with Bader's analysis of the density", "program": "our DFT code", "known_error": "In our tests on over 100 crystals, our DFT code's and VASP's mean charges of an element differed by 0.01 e in the median, and by about 0.3 e at most, in perchlorates, where our DFT code's match a calculation with all the electrons."}, "notes": ["Sites are numbered by element in the order of the structure's list, and are given only where an element's atoms differ by 0.05 e or more.", "A Bader charge is not an oxidation state: in a salt it's usually smaller, and in an alloy it also counts how the atoms share the space.", "Our own script averages the atoms' charges, and gives any maximum of the density on a bond between two like atoms of a non-metal or metalloid to those atoms.", "Electrons between the atoms, as in an electride, count as an atom's unless the density has a maximum there.", "The remaining notes are on the crystal's structure and ground state.", "r²SCAN puts the magnetic metals Cr, Fe and Co too low in energy beside many of their compounds, so one that has been made can seem unstable, most of all where that element is among its competing phases.", "r²SCAN can give a metal moments that are too large, or that the real one lacks, and can choose the wrong order."], "structure": {"cell": {"a": 5.204, "b": 12.764, "c": 7.03, "beta": 111.35}, "sites": [["Y", "2a", 0, 0, 0], ["Cr", "2d", 0, 0.5, 0.5], ["Al", "2c", 0, 0, 0.5], ["Al", "4e", 0.25, 0.25, 0], ["Al", "8j", 0.1065, 0.392, 0.2234], ["Al", "8j", 0.194, 0.1731, 0.3603]], "relaxed_in": "r²SCAN", "starting_structure": "a calculated one from the Alexandria database"}, "values": {"mean_charges_e": {"Y": 1.58, "Cr": -0.88, "Al": -0.06}, "charges_of_unlike_sites_e": {"Al1": -0.14, "Al2": -0.35, "Al3": -0.11, "Al4": 0.15}, "mean_basin_volumes_Å3": {"Y": 16.5, "Cr": 17.8, "Al": 16.7}}, "ground_state": {"method": "r²SCAN", "program": "our DFT code", "energy_above_hull_meV_per_atom": 48, "magnetic_order": "antiferromagnetic"}, "run_times": {"this_property": ["Our DFT code, r²SCAN single point with Bader charges (26 atoms, 240 k-points, spin-polarised): 80 s on 16 vCPUs (AMD EPYC)."]}}